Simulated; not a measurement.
{"formula": "Cs2Ba3Cu2Sb2S10", "space_group": "C2/m", "property": "point defect", "of": {"defect": "P on S's site", "site": ["S", "8j", 0.063, 0.1448, 0.7359]}, "method": {"name": "HSE06 supercell at one k-point, with the atoms held where r²SCAN+rVV10 left them after a search in PBEsol, and corrected for its size", "program": "VASP 6.6.1, with our DFT code for the band gap and the permittivities, and pydefect 0.10.1 for the correction"}, "notes": ["Charges from +1 to −3 were calculated, in a supercell of 57 atoms whose images lie 9.9 Å apart. There, at one mean-value k-point, away from Γ, VASP relaxed 19 defect structures with PBEsol, and then, with r²SCAN+rVV10, the best at each charge that the defect held. A relaxation stops, often at its first step in the second functional, once it is predicted to gain under 4 meV more in the first or 8 meV in the second, and that gain is counted. One that runs out of steps may have up to 50 meV left. The size correction (after Kumagai and Oba) uses a static permittivity of 10.0 to 14.6 by axis. Of three sites it is on the one that is lowest at a charge of −1, by 0.22 and 0.92 eV in PBEsol. Its other charges were started only there, and on another site its levels may differ.", "VASP then ran HSE06 on six of the defect's structures and on the perfect cell, with the atoms held. Those are the states that were stable in r²SCAN or might become so, and the hybrid hasn't tested any other charge. The valence-band top is the perfect cell's highest level, moved by r²SCAN's step from its k-point to the true top, and the gap of 2.4 eV is HSE06's by our DFT code. These values leave out spin–orbit coupling, which hardly changes the ground state's gap.", "Only the nearest neighbours are listed, so longer bonds may be left out.", "The remaining notes are on the crystal's structure and ground state.", "r²SCAN+rVV10 puts Cu's and Ag's filled d levels too high, so such a compound's gap is typically 0.6 to 1.1 eV too narrow, and can close."], "caution": "Some of these results are doubtful; see the notes after them.", "values": {"host_band_gap_eV": 2.41, "stable_charges": [1, 0, -1, -3], "further_charges_may_be_stable": true, "transition_levels": [{"charges": "+1/0", "above_valence_band_eV": 0.24, "below_conduction_band_eV": 2.17}, {"charges": "0/-1", "above_valence_band_eV": 1.35, "below_conduction_band_eV": 1.07}, {"charges": "-1/-3", "above_valence_band_eV": 1.88, "below_conduction_band_eV": 0.53}]}, "structure": {"cell": {"a": 16.109, "b": 7.41, "c": 9.362, "beta": 116.67}, "sites": [["Cs", "4i", 0.2888, 0, 0.0665], ["Ba", "2a", 0, 0, 0], ["Ba", "4i", 0.1655, 0, 0.5117], ["Cu", "4h", 0, 0.2923, 0.5], ["Sb", "4i", 0.4336, 0, 0.7772], ["S", "4i", 0.3844, 0, 0.4906], ["S", "8j", 0.063, 0.1448, 0.7359], ["S", "8j", 0.1677, 0.2554, 0.2267]], "relaxed_in": "r²SCAN+rVV10", "starting_structure": "a calculated one from the Open Quantum Materials Database"}, "ground_state": {"method": "r²SCAN+rVV10", "program": "our DFT code", "energy_above_hull_meV_per_atom": 0, "magnetic_order": "none"}, "notes_on_the_results": {"notes": ["As the Fermi level rises through the gap, the defect's charge goes from +1 to 0, then −1, then −3. (+1/0) lies 0.24 eV above the valence-band top and 2.17 eV below the conduction-band bottom. (0/−1) lies 1.35 eV above the valence-band top and 1.07 eV below the conduction-band bottom. (−1/−3) lies 1.88 eV above the valence-band top and 0.53 eV below the conduction-band bottom. It takes more than one electron at once, but there the charge −2 lies 0.01 eV higher, so near that a negative U isn't shown.", "Counting from the valence-band top, the study from r²SCAN+rVV10's energies, in the same gap, has (+1/0) at 0.48 eV; (0/−1) at 1.40 eV; (−1/−2) at 1.56 eV; (−2/−3) at 1.74 eV.", "At a charge of −1, it has 1 S at 2.20 Å and 1 Cu at 2.26 Å, where S had 1 S at 2.15 Å and 1 Cu at 2.26 Å. At a charge of 0, with one unpaired electron and 48% of the atoms' spin on one P, it has 1 S at 2.11 Å and 1 Cu at 2.21 Å, where S had 1 S at 2.15 Å and 1 Cu at 2.26 Å. At a charge of −3, it has 1 S at 2.19 Å and 1 Cu at 2.26 Å, where S had 1 S at 2.15 Å and 1 Cu at 2.26 Å. At a charge of +1, it has 1 S at 2.06 Å and 1 Cu at 2.16 Å, where S had 1 S at 2.15 Å and 1 Cu at 2.26 Å.", "Not every starting structure settled in the search for a distortion that traps a hole at a charge of −3, so a lower state at a charge of −2 may have been missed.", "In the study in r²SCAN, the last electron at a charge of −3 is bound hardly more deeply, if at all, than one that traps itself in the perfect crystal, which gains 0.77 eV with its self-interaction avoided. So it may belong or pass to the host, and that charge may not be stable. HSE06 often makes so wide a gap too narrow, by a few tenths of an eV or, in the widest, by over 2 eV, so levels may lie further from one edge or both than is given, and one just inside the true gap may be missed."], "on_the_method": {"known_error": "Only two deep acceptors' levels were checked, which were 0.06 and 0.13 eV deeper than measured."}}, "run_times": {"this_property": ["Our DFT code, r²SCAN single point (19 atoms, 3×3×3 k-mesh): 12 s on 4 vCPUs (AMD EPYC).", "Our DFT code, r²SCAN single point (19 atoms, 100 k-points): 11 s on 16 vCPUs (AMD EPYC).", "Our DFT code, r²SCAN single point with band energies, 3 runs (19 atoms, 3×3×3 k-mesh): from 11 s (bands at 17 k-points) to 16 s (bands at 68 k-points) on 16 vCPUs (AMD EPYC), summing to 41 s.", "Our DFT code, HSE06 single point with band energies (19 atoms, 3×3×3 k-mesh, bands at 3 k-points): 3.1 min on 16 vCPUs (AMD EPYC).", "Our DFT code, r²SCAN single point with band energies (19 atoms, 36 k-points, bands at 4 k-points): 32 s on 4 vCPUs (Intel Xeon).", "Our DFT code, r²SCAN DFPT Γ-point phonons, permittivity and Born charges with their ground state (19 atoms, 36 k-points, further k-points of its own for the field's response): 64 s on 16 vCPUs (AMD EPYC).", "pydefect, finite-size charge corrections, 44 runs: 1 to 4 s each on 4 vCPUs, summing to 1.8 min.", "Its runs, timed or not, include those on the perfect crystal, and the semilocal search for the defect's structures."]}}